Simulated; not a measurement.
{"formula": "NaLiH2", "space_group": "R-3m", "property": "orbital make-up of the electronic states", "method": {"name": "r²SCAN, with Löwdin's projections of the states", "program": "our DFT code", "known_error": "In our tests on 61 crystals, our DFT code and VASP agreed within 0.05 eV on a centre and 1 point on a share nine times in ten, but another choice of orbitals often changes a share by 10 to 60% of itself, and typically moves a centre by 0.1 eV, or by 0.3 for an early metal's d and 0.7 for a metal's p."}, "notes": ["Our DFT code projects the states on free atoms' orbitals, made orthogonal by Löwdin's method, and our own script averages over energy, so counts and shares are approximate.", "A shell's centre is the mean energy of the middle 80% of its filled states, over all its element's atoms, and its marks are the means around their 10% and 90% points. Its count includes its share of the bonds, so a formally empty shell has one too.", "Energies are from the valence-band top, and states are counted down to −12 eV. A shell may have gaps between its marks, so its centre is a mean and needn't be a level. Weight in a distant band can pull a mark far out, and the centre too.", "The shares of the highest filled and the lowest empty state are means over any states that are degenerate with them. Those within 0.3 eV can differ, since a flatter band nearby can outweigh that state.", "The remaining notes are on the crystal's structure and ground state.", "The gap in r²SCAN is typically 20 to 30% too narrow, by our tests."], "caution": "Some of these results are doubtful; see the notes after them.", "values": {"filled_shells": {"H 1s": {"electrons_per_atom": 1.6, "centre_eV": -1.17, "lower_mark_eV": -2.7, "upper_mark_eV": -0.2}}, "shares_within_0.3_eV_of_the_valence_band_top_percent": {"H 1s": 95, "the rest": 5}, "shares_within_0.3_eV_of_the_conduction_band_bottom_percent": {"H 1s": 2, "the rest": 98}, "shares_of_the_highest_filled_state_percent": {"H 1s": 98, "the rest": 2}, "shares_of_the_lowest_empty_state_percent": {"H 1s": 3, "the rest": 97}}, "structure": {"cell": {"a": 3.132, "c": 15.423}, "sites": [["Na", "3a", 0, 0, 0], ["Li", "3b", 0, 0, 0.5], ["H", "6c", 0, 0, 0.2406]], "relaxed_in": "r²SCAN", "starting_structure": "a calculated one from the Alexandria database"}, "ground_state": {"method": "r²SCAN", "program": "our DFT code", "energy_above_hull_meV_per_atom": 44, "magnetic_order": "none"}, "notes_on_the_results": {"notes": ["The rest of the states lies in shells that aren't named, such as most elements' outer s, or in no orbital, as between the atoms. At the conduction-band bottom it is so large that the named shells are a poor description. Most metals' empty p shells aren't projected on, so their neighbours' counts and shares take in part of that weight."]}, "run_times": {"this_property": ["Our DFT code, r²SCAN single point with density of states (4 atoms, 9×9×9 k-mesh, 21×21×21 k-mesh for the density of states): 12 s on 4 vCPUs (Intel Xeon)."]}}